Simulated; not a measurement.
{"formula": "MnNi4Sb", "space_group": "C2/m", "property": "relaxed structure and formation energy", "method": {"name": "r²SCAN", "program": "dft", "known_error": "On magnetic metals in our tests, it missed measured formation enthalpies by 0.08 eV per atom and volumes by 2% on average. Its competing phases and elements may have used any of our builds. Put on one zero, their energies agreed within 0.13 meV per atom in nine of ten, but about one magnetic run in fifty ended in another state."}, "notes": ["A learned potential took the relaxation's first steps, and DFT finished it. No distortion of lower symmetry was looked for, except any that an order of spins or orbitals brings, so the crystal may be unstable against one.", "The values with spin–orbit coupling rest on a further run, with no atom moved and the spins started along c. All the others leave it out.", "The hull is built from a list of measured and predicted phases of these elements, in the same method. Most of those were relaxed by a learned potential and then loosely by DFT, which in a few left the potential's cell as it was.", "In our tests the cohesive energies of 22 transition metals missed by 0.4 eV per atom on average, and a compound carries its elements' errors in proportion.", "The states at the Fermi level are averaged over about 0.1 eV.", "A label such as Ni1 counts that element's sites, in the structure's order.", "Our list of phases has no other structure of this formula, so none was compared.", "r²SCAN can give a metal moments that are too large, or that the real one lacks, and can choose the wrong order."], "structure": {"cell": {"a": 8.127, "b": 3.558, "c": 5.444, "beta": 108.17}, "sites": [["Mn", "2a", 0, 0, 0], ["Ni", "4i", 0.3307, 0, 0.1528], ["Ni", "4i", 0.3331, 0, 0.682], ["Sb", "2c", 0, 0, 0.5]], "relaxed_in": "r²SCAN", "before_relaxation": {"source": "a calculated one from the Alexandria database", "space_group": "C2/m", "cell": {"a": 8.168, "b": 3.631, "c": 5.398, "beta": 108.03}, "sites": [["Mn", "2a", 0, 0, 0], ["Ni", "4i", 0.3299, 0, 0.1505], ["Ni", "4i", 0.3336, 0, 0.6801], ["Sb", "2c", 0, 0, 0.5]]}}, "values": {"formation_energy_eV_per_atom": -0.116, "energy_above_hull_meV_per_atom": 104, "cohesive_energy_eV_per_atom": 4.18, "band_gap_eV": 0.0, "states_at_fermi_level_per_eV_per_atom": 0.5, "unenhanced_sommerfeld_coefficient_mJ_per_K2_per_mol_of_atoms": 1.18, "density_g_per_cm3": 9.14, "volume_Å3_per_atom": 12.47, "magnetic_order": "antiferromagnetic", "kind_of_order_is_decided_in_this_method": true, "net_moment_μB_per_formula_unit": 0.0, "formation_energy_with_spin_orbit_eV_per_atom": -0.114, "band_gap_with_spin_orbit_eV": 0.0, "states_at_fermi_level_with_spin_orbit_per_eV_per_atom": 0.5, "dimensions_of_bonding": 3, "is_polar": false, "nearest_neighbours_Å": {"Ni–Ni": 2.51, "Mn–Ni": 2.54, "Ni–Sb": 2.58}, "neighbours": {"Mn": "10 Ni (4 at 2.54, 2 at 2.55 and 4 at 2.56 Å) and 2 Sb at 2.72 Å [cuboctahedron]", "Ni1": "7 Ni at 2.51 to 2.87 Å, 3 Mn (2 at 2.54 and 1 at 2.55 Å) and 2 Sb at 2.65 Å [cuboctahedron]", "Ni2": "7 Ni at 2.55 to 2.87 Å, 2 Mn at 2.56 Å and 3 Sb (1 at 2.58 and 2 at 2.61 Å) [cuboctahedron]", "Sb": "10 Ni (2 at 2.58, 4 at 2.61 and 4 at 2.65 Å) and 2 Mn at 2.72 Å [cuboctahedron]"}, "shortest_distances_of_other_pairs_Å": {"Mn–Mn": 3.56, "Sb–Sb": 3.56}, "lowest_mixture_of_other_formulas": [{"formula": "MnNi3", "space_group": "Pm-3m", "share_of_atoms": 0.667, "formation_energy_eV_per_atom": -0.203, "structure_is_from": "the Materials Project"}, {"formula": "NiSb", "space_group": "P6_3/mmc", "share_of_atoms": 0.333, "formation_energy_eV_per_atom": -0.255, "structure_is_from": "the Materials Project"}], "energy_above_that_mixture_meV_per_atom": 104}, "notes_on_the_results": {"notes": ["The formation energy is relative to antiferromagnetic δ-Mn (lower in r²SCAN than its usual form), ferromagnetic fcc Ni and rhombohedral Sb."]}, "run_times": {"relaxation_and_ground_state": ["The learned potential PET-OMat, first guess at the structure, which DFT may not use (6 atoms): 8 s on 4 vCPUs (Intel Xeon).", "r²SCAN single point, 3 runs (6 atoms, spin-polarised): from 9 s (120 k-points) to 17 s (576 k-points, light settings) on 4 vCPUs (AMD EPYC), summing to 43 s.", "r²SCAN single point, 10 runs (spin-polarised): from 9 s (6 atoms, 800 k-points, light settings) to 51 s (24 atoms, 200 k-points, light settings) on 16 vCPUs (AMD EPYC), summing to 3.1 min.", "r²SCAN relaxation, 2 runs (spin-polarised): 14 s (12 atoms, 288 k-points, 5 steps) and 16 s (6 atoms, 576 k-points, 6 steps) on 16 vCPUs (AMD EPYC).", "r²SCAN single point with band energies (12 atoms, 560 k-points, bands at 416 k-points, spin-polarised): 32 s on 16 vCPUs (AMD EPYC).", "r²SCAN single point with density of states (12 atoms, 150 k-points, 1,200-point k-mesh for the density of states, spin-polarised): 20 s on 16 vCPUs (AMD EPYC).", "r²SCAN+SOC single point with density of states (12 atoms, 150 k-points, 1,200-point k-mesh for the density of states): 74 s on 16 vCPUs (AMD EPYC).", "Together these used 95 vCPU-minutes."]}}